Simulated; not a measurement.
{"formula": "Ca5P8", "space_group": "C2/m", "property": "Seebeck coefficient against doping and temperature", "of": {"carriers": "electrons"}, "method": {"name": "Boltzmann equation at a constant relaxation time, on r²SCAN's bands with spin–orbit coupling", "program": "The DFT code and BoltzTraP2 26.3.1"}, "notes": ["BoltzTraP2 interpolated the bands from 383 k-points that symmetry leaves distinct, and misses further points near the edges by about 1 meV.", "Each mass is that of one parabolic band with as many electrons and the same conductivity or Seebeck coefficient.", "The values without an axis are for grains of all orientations side by side. In so low a symmetry the axes are the conductivity's principal ones, which are found anew at each doping and temperature.", "While one sign of carrier conducts, the coefficient depends on how the relaxation time changes with energy, and not on its length. The second set of values has scattering in proportion to the density of states, which in doped crystals missed measurements by more, nearly always falling short, and sometimes had the wrong sign.", "The highest power factor is sought among the dopings of 10¹⁷ to 10²¹ per cm³ that give the coefficient the carriers' own sign, and leave the Fermi level within 0.5 eV of the gap.", "Doping only moves the Fermi level in the static crystal's bands, which is crude at 10²¹ per cm³. Phonon drag and polarons are left out, and whether the crystal can be so doped or so heated isn't calculated.", "The remaining notes are on the crystal's structure and ground state.", "The gap in r²SCAN is typically 20 to 30% too narrow, by our tests."], "caution": "Some of these results are doubtful; see the notes after them.", "structure": {"cell": {"a": 6.911, "b": 11.901, "c": 7.487, "beta": 108.2}, "sites": [["Ca", "2a", 0, 0, 0], ["Ca", "4g", 0, 0.325, 0], ["Ca", "4h", 0, 0.1654, 0.5], ["P", "4i", 0.2784, 0, 0.7422], ["P", "4i", 0.4475, 0, 0.3366], ["P", "8j", 0.2315, 0.3476, 0.7401]], "relaxed_in": "r²SCAN", "starting_structure": "a calculated one from the Materials Project"}, "values": {"net_doping_per_cm3": [1e+18, 1e+19, 1e+20, 1e+21], "seebeck_coefficient_microvolt_per_K": {"300 K": [-535, -340, -164, -38], "600 K": [-632, -434, -241, -74], "900 K": [-678, -481, -285, -104]}, "seebeck_coefficient_with_scattering_by_density_of_states_microvolt_per_K": {"300 K": [-459, -266, -106, -19], "600 K": [-568, -371, -186, -41], "900 K": [-624, -427, -234, -64]}, "seebeck_coefficient_by_axis_microvolt_per_K": {"best conducting": {"300 K": [-537, -342, -166, -38], "600 K": [-633, -435, -242, -70], "900 K": [-676, -479, -283, -98]}, "second": {"300 K": [-531, -336, -160, -37], "600 K": [-627, -429, -237, -74], "900 K": [-674, -478, -282, -104]}, "third": {"300 K": [-548, -354, -181, -44], "600 K": [-650, -453, -259, -92], "900 K": [-701, -505, -309, -132]}}, "conductivity_over_relaxation_time_1e18_per_ohm_m_s": {"300 K": [0.051, 0.51, 4.9, 38], "600 K": [0.045, 0.45, 4.4, 35], "900 K": [0.04, 0.4, 3.9, 32]}, "conductivity_over_relaxation_time_by_axis_1e18_per_ohm_m_s": {"best conducting": {"300 K": [0.076, 0.75, 7.2, 59], "600 K": [0.068, 0.68, 6.6, 53], "900 K": [0.06, 0.6, 5.9, 48]}, "second": {"300 K": [0.068, 0.67, 6.4, 46], "600 K": [0.058, 0.58, 5.6, 43], "900 K": [0.05, 0.5, 4.9, 39]}, "third": {"300 K": [0.0098, 0.097, 0.98, 9.6], "600 K": [0.0099, 0.099, 0.99, 9.4], "900 K": [0.0097, 0.097, 0.97, 9.1]}}, "undoped_seebeck_coefficient_microvolt_per_K": {"900 K": -326}, "undoped_seebeck_coefficient_with_scattering_by_density_of_states_microvolt_per_K": {"900 K": -396}, "undoped_seebeck_coefficient_by_axis_microvolt_per_K": {"best conducting": {"900 K": -412}, "second": {"900 K": -250}, "third": {"900 K": -254}}, "undoped_conductivity_over_relaxation_time_1e18_per_ohm_m_s": {"900 K": 0.0021}, "undoped_conductivity_over_relaxation_time_by_axis_1e18_per_ohm_m_s": {"best conducting": {"900 K": 0.0029}, "second": {"900 K": 0.0028}, "third": {"900 K": 0.00055}}, "undoped_carriers_of_each_sign_per_cm3": {"900 K": 3.5e+16}, "fermi_level_above_the_conduction_band_bottom_eV": {"300 K": [-0.09, -0.03, 0.05, 0.22], "600 K": [-0.25, -0.13, 0.0, 0.21], "900 K": [-0.43, -0.25, -0.06, 0.19]}, "conductivity_mass_in_electron_masses": {"300 K": [0.55, 0.55, 0.58, 0.74], "600 K": [0.62, 0.62, 0.64, 0.8], "900 K": [0.7, 0.71, 0.72, 0.88]}, "seebeck_mass_in_electron_masses": {"300 K": [1.4, 1.4, 1.5, 1.3], "600 K": [1.5, 1.5, 1.5, 1.3], "900 K": [1.4, 1.4, 1.4, 1.3]}, "highest_power_factor_over_relaxation_time_1e10_W_per_m_K2_s": {"300 K": 14, "600 K": 30, "900 K": 43}, "doping_at_that_power_factor_per_cm3": {"300 K": 2e+20, "600 K": 3e+20, "900 K": 4e+20}, "seebeck_coefficient_at_that_power_factor_microvolt_per_K": {"300 K": -130, "600 K": -160, "900 K": -172}, "gap_of_these_bands_eV": 1.41}, "ground_state": {"method": "r²SCAN", "program": "dft", "energy_above_hull_meV_per_atom": 0, "magnetic_order": "none"}, "notes_on_the_results": {"notes": ["The bands have a gap of 1.41 eV, against a gap of 1.41 eV without spin–orbit coupling.", "Within 0.3 eV of their bottom, the conduction bands have minima at a point near k = (0.67, 0, −0.5) (2 valleys). Here k is in the reciprocal axes of the conventional cell. Valleys with a barrier of under 15 meV between them count as one.", "The undoped values hang on the gap, and the coefficient above all on the assumption that electrons and holes have the same relaxation time. At 900 K they hold only for a perfect crystal, since a real one's defects can outnumber so few carriers. At 300 and 600 K the gap is too wide for the sums to give them."], "on_the_method": {"known_error": "In our only tests with gaps over 1 eV in r²SCAN, on three oxides and TiCoSb, whose gaps reach 2.2 eV, it fell short of all 14 measured coefficients, typically by a third."}}, "run_times": {"this_property": ["r²SCAN+SOC single point with band energies, 3 runs (13 atoms, 32 k-points): from 24 s (bands at 52 k-points) to 66 s (bands at 203 k-points) on 16 vCPUs (AMD EPYC), summing to 2.3 min.", "BoltzTraP2, band interpolation and Boltzmann transport (13 atoms, 13 bands, 383 irreducible k-points): 7 s on 4 vCPUs (Intel Xeon).", "BoltzTraP2, band interpolation and search for valleys (13 atoms, 13 bands, 383 irreducible k-points): 4 s on 4 vCPUs (Intel Xeon).", "Together these used 37 vCPU-minutes."]}}